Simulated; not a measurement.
{"material": "amorphous SiO₂/largely crystalline HfO₂ with an oxide layer of 50% Ca and 50% Sn", "family": "dipole layers between amorphous silica and largely crystalline hafnia", "design": {"dopant": "Sn", "codopant": "Ca", "share": 50}, "added_cations_1e14_per_cm2": {"Ca": 3.63, "Sn": 3.63}, "method": "Learned potentials made this structure. NEP89 quenched the two films, and PET-MAD relaxed them, and then, with every mass set to 25 u, melted the middle of the stack at 5000 K, held it at 3200 K for 4.5 ps, cooled it to 1400 K in 9 ps and then to 100 K, and relaxed it. r²SCAN at 500 eV (PAW, Γ point, dipole correction) then relaxed it for up to 12 steps, towards 0.12 eV/Å. Atoms tagged 0 stayed where the potentials put them, and those tagged 2 moved as one body. The undoped stacks' and crystalline oxides' values were calculated beforehand in the DFT code, with the same PAW files. A threshold shift is the vacuum step of a blank, which is the same stack with a layer of HfO₂, less this stack's.", "check_against_measurements": "This method missed its check: for six elements, differences between mean shifts were 0.32 V off, where 0.25 was allowed and predicting no change gives 0.44. That supports a large change's direction, and not its size. The other quantities are unchecked. No measured shift was compared for Ca. No measured shift was compared for Sn.", "limits": "There is no silicon channel, gate metal or fixed charge, and the layer was put at the interface by hand. The potentials have no explicit long-range electrostatics. PET-MAD's energies favour large dipoles more than r²SCAN's do, so it probably exaggerates differences between layers. The slab's free faces can set its gap. The melt's height is fixed by an assumed volume for each oxide, which the added thickness mostly repeats.", "note": "This is one small glass. Its step scatters from glass to glass by 0.6 to 1.2 V, depending on the layer, so only the mean of many is a prediction. A state's shares are as the DFT code divides it among the atoms, and another division would give other shares.", "zero_of_the_shifts": "The blank only adds HfO₂ to HfO₂, which should shift nothing, yet its vacuum step lies 0.26 ± 0.05 V from that of the stack with no layer, for an unknown cause. So the zero of these shifts is unsure by about that much, and those from the blank were mostly more negative than the measured ones.", "threshold_shift_of_all_cells_V": {"mean": -0.522, "standard_error": 0.074, "cells": 123, "mean_from_the_stack_with_no_layer": -0.273}, "r2SCAN": {"vacuum_step_hafnia_less_silica_eV": -1.5, "slab_gap_eV": 3.937, "highest_filled_state_shares": {"Si": 0.0, "O": 0.95, "Hf": 0.05, "Sn": 0.0, "Ca": 0.0}, "lowest_empty_state_shares": {"Si": 0.05, "O": 0.6, "Hf": 0.04, "Sn": 0.28, "Ca": 0.04}, "threshold_shift_V": -0.284, "largest_force_left_eV_per_angstrom": 0.586, "dopants": {"Ca": {"effective_coordination_number": 5.85, "oxygen_bond_angstrom": 2.416, "share_of_its_oxygens_on_Si": 0.48, "share_of_its_oxygens_on_Hf": 0.57}, "Sn": {"effective_coordination_number": 4.92, "oxygen_bond_angstrom": 1.999, "share_of_its_oxygens_on_Si": 0.53, "share_of_its_oxygens_on_Hf": 0.37}}, "Si_O_Si_bridges": 41, "oxygens_on_one_Si": 14, "O_O_bonds": 0}, "structure_from_the_learned_potentials": {"cell_angstrom": [10.5, 10.5, 29.0], "elements": "Si Si Si O O Si O Si O O O O O Si O Si O Si O O O Si O O Si O O O O O Si Si Si O Si Si O Si O O O O Si O Si O O O O O Si Si O O O Si Si O O O Si O O Si O O O O O O O O O O Hf O Hf Hf Hf O O Hf O O O O O O Hf Hf O Hf Hf O O Hf Hf O O Hf Hf Hf O O O Hf O Hf O Hf Hf O O O O O Hf O O Hf O O O O O O O O O O Hf O O O O O Hf O O Hf O O O Hf Sn Sn O Sn O O Ca Ca O O O Sn O O O O Ca O Ca O", "tags": "01111111100001010101110111110010001100111110011111000000000100001001011121112222112112211221212212122121211122121112112211112121121122212122222111111111111111111111", "positions_angstrom": [[6.223, 4.49, 6.69], [7.54, 4.229, 9.4], [7.482, 2.366, 11.522], [8.141, 2.988, 15.202], [2.191, 9.427, 13.938], [1.488, 5.342, 10.802], [3.01, 8.236, 10.491], [1.046, 10.16, 13.081], [0.771, 9.296, 11.693], [4.187, 0.811, 6.04], [7.568, 8.087, 6.142], [6.368, 3.982, 8.218], [7.666, 4.291, 5.943], [8.359, 3.949, 13.928], [9.73, 7.758, 7.623], [4.647, 1.385, 12.128], [4.166, 2.169, 8.234], [0.761, 5.074, 14.887], [9.373, 4.705, 7.877], [8.532, 2.939, 12.589], [6.182, 1.905, 12.4], [7.049, 8.918, 12.176], [4.89, 8.663, 6.495], [1.286, 1.139, 12.449], [8.754, 9.764, 14.526], [7.618, 5.815, 9.595], [10.289, 10.212, 14.171], [6.477, 9.764, 10.871], [3.679, 10.112, 8.333], [10.27, 10.38, 7.35], [7.316, 10.452, 9.63], [9.988, 9.17, 8.364], [6.169, 7.696, 6.951], [6.127, 0.39, 8.515], [6.766, 7.107, 9.99], [3.797, 7.015, 11.212], [9.416, 6.224, 5.593], [9.2, 7.764, 6.088], [9.043, 3.545, 9.795], [1.076, 4.896, 9.302], [0.656, 6.675, 15.153], [0.808, 4.313, 16.311], [1.364, 8.395, 10.491], [8.571, 9.499, 9.041], [10.389, 3.931, 8.889], [7.652, 7.701, 11.235], [7.925, 1.261, 10.407], [6.741, 3.623, 10.716], [3.776, 7.155, 12.811], [0.859, 6.865, 10.864], [9.216, 4.729, 6.247], [3.746, 9.859, 6.713], [6.428, 7.874, 8.574], [5.076, 3.48, 6.085], [2.205, 9.547, 6.173], [0.645, 10.102, 6.017], [0.906, 2.618, 6.348], [0.977, 9.071, 8.984], [0.717, 1.18, 5.545], [5.316, 6.714, 10.676], [3.995, 2.358, 6.614], [5.842, 6.102, 6.652], [2.51, 2.918, 6.222], [4.596, 0.791, 8.996], [4.387, 1.051, 10.562], [0.59, 2.769, 7.968], [10.373, 3.712, 5.671], [4.447, 0.144, 13.072], [10.183, 8.895, 5.322], [8.197, 0.127, 15.793], [1.022, 4.064, 11.648], [9.895, 4.555, 14.096], [9.771, 4.605, 21.856], [6.558, 8.583, 17.573], [7.962, 4.704, 18.229], [2.82, 5.904, 18.061], [1.022, 0.47, 22.149], [6.271, 8.379, 23.246], [2.767, 3.132, 23.248], [6.271, 9.852, 21.857], [4.549, 3.273, 19.634], [9.681, 2.155, 19.586], [6.271, 1.88, 21.663], [1.077, 0.643, 20.027], [4.634, 8.495, 19.292], [4.519, 1.836, 23.621], [1.021, 1.84, 23.621], [4.448, 0.799, 19.998], [6.243, 2.014, 19.536], [9.771, 3.134, 23.248], [2.772, 9.855, 21.862], [9.833, 7.387, 19.619], [6.268, 3.131, 23.248], [1.03, 8.488, 19.75], [1.021, 7.088, 23.622], [9.774, 8.383, 23.25], [4.667, 9.514, 17.367], [2.771, 1.883, 21.663], [4.514, 3.593, 16.204], [4.521, 0.469, 22.148], [4.519, 5.717, 22.141], [8.032, 10.0, 18.116], [6.274, 7.129, 21.659], [4.53, 6.04, 20.013], [8.017, 1.836, 23.619], [1.035, 9.962, 18.355], [6.086, 5.929, 17.976], [2.782, 2.02, 19.583], [8.022, 7.086, 23.615], [1.02, 5.722, 22.145], [6.279, 7.343, 19.418], [1.017, 4.283, 23.675], [9.654, 3.53, 18.026], [0.991, 3.194, 19.787], [1.658, 2.032, 14.961], [4.52, 4.277, 23.669], [1.063, 4.654, 18.343], [1.046, 5.955, 20.039], [9.777, 1.885, 21.664], [2.772, 8.381, 23.248], [6.324, 0.63, 17.975], [7.965, 3.215, 19.863], [9.815, 0.77, 18.009], [8.031, 0.668, 19.927], [8.019, 4.278, 23.67], [8.057, 5.966, 19.879], [9.773, 9.855, 21.861], [8.103, 8.516, 19.574], [10.097, 6.155, 18.05], [6.27, 4.602, 21.856], [2.876, 7.357, 19.463], [7.103, 4.961, 13.692], [4.522, 7.084, 23.615], [2.77, 7.132, 21.661], [9.782, 7.134, 21.662], [2.266, 0.994, 17.791], [8.02, 5.717, 22.144], [2.691, 8.865, 17.838], [2.768, 4.605, 21.859], [8.021, 0.467, 22.148], [4.523, 9.526, 23.673], [8.02, 9.527, 23.674], [1.023, 9.531, 23.678], [4.522, 4.584, 18.115], [9.649, 7.139, 16.304], [3.093, 2.183, 16.285], [8.58, 8.188, 14.961], [1.84, 2.912, 13.079], [9.877, 8.72, 17.619], [4.653, 8.38, 15.673], [6.342, 1.968, 16.001], [10.018, 2.164, 16.057], [3.117, 5.549, 10.923], [8.168, 5.83, 16.448], [2.067, 4.664, 14.025], [4.078, 8.874, 13.844], [3.802, 2.738, 12.558], [6.026, 8.326, 13.268], [8.059, 9.861, 13.028], [6.455, 3.378, 17.902], [6.572, 6.956, 15.288], [2.705, 3.386, 17.967], [5.3, 4.603, 12.409], [4.384, 0.648, 16.145]]}, "structure_after_r2SCAN": {"cell_angstrom": [10.5, 10.5, 29.0], "elements": "Si Si Si O O Si O Si O O O O O Si O Si O Si O O O Si O O Si O O O O O Si Si Si O Si Si O Si O O O O Si O Si O O O O O Si Si O O O Si Si O O O Si O O Si O O O O O O O O O O Hf O Hf Hf Hf O O Hf O O O O O O Hf Hf O Hf Hf O O Hf Hf O O Hf Hf Hf O O O Hf O Hf O Hf Hf O O O O O Hf O O Hf O O O O O O O O O O Hf O O O O O Hf O O Hf O O O Hf Sn Sn O Sn O O Ca Ca O O O Sn O O O O Ca O Ca O", "tags": "01111111100001010101110111110010001100111110011111000000000100001001011121112222112112211221212212122121211122121112112211112121121122212122222111111111111111111111", "positions_angstrom": [[6.223, 4.49, 6.69], [7.518, 4.189, 9.42], [7.478, 2.346, 11.53], [8.301, 3.333, 15.29], [2.212, 9.402, 13.753], [1.52, 5.331, 10.498], [2.981, 8.217, 10.557], [1.134, 10.154, 12.823], [0.65, 9.155, 11.635], [4.187, 0.811, 6.04], [7.568, 8.087, 6.142], [6.368, 3.982, 8.218], [7.666, 4.291, 5.943], [8.404, 4.11, 13.836], [9.73, 7.758, 7.623], [4.715, 1.351, 12.084], [4.166, 2.169, 8.234], [0.96, 5.08, 14.31], [9.373, 4.705, 7.877], [8.493, 2.881, 12.682], [6.252, 1.764, 12.459], [7.094, 8.926, 12.019], [4.89, 8.663, 6.495], [1.456, 0.987, 11.955], [8.9, 9.843, 14.136], [7.61, 5.772, 9.587], [10.4, 10.436, 13.891], [6.43, 9.734, 10.769], [3.679, 10.112, 8.333], [10.27, 10.38, 7.35], [7.321, 10.46, 9.595], [9.988, 9.17, 8.364], [6.169, 7.696, 6.951], [6.127, 0.39, 8.515], [6.77, 7.07, 9.954], [3.818, 6.951, 11.152], [9.416, 6.224, 5.593], [9.2, 7.764, 6.088], [9.049, 3.544, 9.805], [1.077, 5.034, 8.986], [0.966, 6.69, 14.486], [1.162, 4.28, 15.691], [1.342, 8.327, 10.442], [8.571, 9.499, 9.041], [10.389, 3.931, 8.889], [7.697, 7.686, 11.156], [7.94, 1.234, 10.422], [6.739, 3.549, 10.717], [3.866, 7.034, 12.776], [0.837, 6.794, 10.751], [9.216, 4.729, 6.247], [3.746, 9.859, 6.713], [6.428, 7.874, 8.574], [5.076, 3.48, 6.085], [2.205, 9.547, 6.173], [0.645, 10.102, 6.017], [0.906, 2.618, 6.348], [0.977, 9.071, 8.984], [0.717, 1.18, 5.545], [5.314, 6.772, 10.606], [3.995, 2.358, 6.614], [5.842, 6.102, 6.652], [2.51, 2.918, 6.222], [4.596, 0.791, 8.996], [4.407, 0.988, 10.553], [0.59, 2.769, 7.968], [10.373, 3.712, 5.671], [4.393, 0.173, 13.074], [10.183, 8.895, 5.322], [8.291, 0.196, 15.365], [1.004, 3.891, 11.09], [9.965, 4.649, 13.734], [10.032, 4.404, 21.214], [6.798, 8.538, 17.11], [8.102, 4.472, 17.356], [3.108, 5.881, 17.486], [1.283, 0.269, 21.507], [6.532, 8.177, 22.604], [3.028, 2.931, 22.606], [6.532, 9.651, 21.214], [4.731, 3.121, 19.183], [9.936, 2.135, 18.99], [6.531, 1.679, 21.021], [1.334, 0.528, 19.421], [4.908, 8.292, 18.847], [4.78, 1.634, 22.979], [1.282, 1.639, 22.979], [4.632, 0.555, 19.162], [6.426, 1.924, 18.922], [10.031, 2.933, 22.606], [3.033, 9.654, 21.22], [10.089, 7.215, 18.983], [6.528, 2.93, 22.606], [1.221, 8.382, 19.173], [1.282, 6.887, 22.98], [10.035, 8.182, 22.608], [4.932, 9.598, 17.145], [3.032, 1.681, 21.021], [4.625, 3.549, 15.23], [4.781, 0.267, 21.506], [4.779, 5.516, 21.499], [8.304, 9.937, 17.609], [6.535, 6.928, 21.017], [4.852, 5.818, 19.384], [8.277, 1.634, 22.977], [1.23, 9.904, 17.768], [6.3, 5.845, 17.253], [2.99, 1.906, 18.936], [8.282, 6.884, 22.973], [1.281, 5.52, 21.503], [6.615, 7.182, 18.788], [1.278, 4.081, 23.032], [9.979, 3.597, 17.489], [1.288, 3.093, 19.169], [1.741, 1.997, 14.382], [4.78, 4.075, 23.027], [1.365, 4.599, 17.714], [1.283, 5.806, 19.441], [10.038, 1.683, 21.022], [3.032, 8.18, 22.606], [6.617, 0.572, 17.408], [8.139, 3.084, 19.078], [9.999, 0.785, 17.456], [8.281, 0.553, 19.365], [8.28, 4.077, 23.028], [8.347, 5.788, 19.094], [10.034, 9.654, 21.219], [8.394, 8.382, 19.017], [10.777, 6.318, 17.315], [6.531, 4.401, 21.214], [3.072, 7.32, 18.886], [7.111, 5.045, 13.63], [4.783, 6.882, 22.973], [3.03, 6.931, 21.019], [10.042, 6.933, 21.02], [2.222, 1.059, 17.095], [8.28, 5.516, 21.502], [2.952, 8.93, 17.458], [3.028, 4.403, 21.217], [8.281, 0.266, 21.506], [4.784, 9.324, 23.031], [8.28, 9.326, 23.032], [1.284, 9.329, 23.036], [4.752, 4.545, 17.695], [10.031, 7.207, 15.69], [3.241, 2.166, 15.638], [8.83, 8.259, 14.501], [1.883, 2.804, 12.515], [10.096, 8.776, 17.008], [4.754, 8.393, 15.492], [6.495, 1.836, 15.36], [10.231, 2.079, 15.542], [3.113, 5.534, 10.752], [8.534, 5.992, 16.035], [2.159, 4.637, 13.325], [4.11, 8.832, 13.707], [3.883, 2.721, 12.386], [6.094, 8.434, 13.169], [8.163, 9.942, 12.697], [6.414, 3.271, 17.285], [6.759, 7.111, 15.117], [3.068, 3.334, 17.35], [4.836, 4.665, 13.185], [4.553, 0.694, 15.881]]}, "run_times": ["melt and quench of 2 cells with the learned potential PET-MAD, 64 runs (164 atoms): 2,916 to 5,098 s each on 4 vCPUs (AMD EPYC, Intel Xeon).", "r²SCAN relaxation, 128 runs (164 atoms): 119 to 1,020 s each on 16 vCPUs (AMD EPYC, Intel Xeon).", "HSE06 single point, 2 runs (164 atoms): 821 to 843 s each on 16 vCPUs (Intel Xeon)."]}